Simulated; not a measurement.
{"material": "amorphous WO₃", "defect": "P in place of O", "method": "These results are calculated by density functional theory, in the hybrid HSE06 unless a key names another functional. The film is modelled by 6 periodic cells, with no surface, which were chosen from 7 for a low energy and a wide gap. First the learned potential PET-MAD-S 1.6 quenched them from the melt at about 70 K/ps, with springs to keep hot anions from pairing. r²SCAN then aged each by keeping whichever of over 100 local disturbances lowered it, and r²SCAN+rVV10 relaxed it to zero stress. Plain r²SCAN then relaxed its atoms once more. Each site is a random O atom of a cell. The film only relaxes about the defect, and isn't melted or annealed with it, so an impurity that was there during growth may be bonded otherwise. Our plane-wave PAW DFT code relaxed each charge at fixed volume and spin, first in r²SCAN (500 eV) from distorted starts and from the neighbouring charges' structures, and then in HSE06 (450 eV) from the best of those, at Γ. Spin–orbit coupling and zero-point motion are left out. Charged cells have Kumagai and Oba's correction, and vertical levels that of Gake et al., both in our own code, with the film's dielectric constants from perturbation theory in r²SCAN, at Γ in one to three of its cells. A carrier that is trapped away from the defect gets a point charge of its own, even in a neutral cell. Where such a neutral has one pair and no spin, the defect's point charge is shifted by the dipole of the ions' moves. With a distant carrier the correction is rough, and can be off by more than the error stated below.", "known_error": "In our tests, mostly on vacancies, H and main-group guests in oxides and nitrides, a site's thermodynamic level in HSE06 moved by 0.05 eV in VASP at the same structures (root mean square), by 0.2 in a cell four times as large, and by 0.2 with 60% more starts, which moved a mean of six sites by 0.1. Most hardly moved, and a few by 1 eV or more. Those starts moved HSE06's vertical levels by 0.4 eV, and formation energies in both HSE06 and r²SCAN by 0.2, apart from two sites in Si₃N₄. Where we compared them, HSE06's gaps of such cells lay from about 1.5 eV under measured ones (SiO₂ and AlN) to about 1 over (Nb₂O₅), so whether a level near an edge is in a real film's gap isn't settled.", "check_against_measurements": "In HSE06, eleven vertical levels in amorphous oxides were 0.9 eV from measured absorption, photoemission and detrapping energies (root mean square), which misses our bar of 0.6, though an absorption also has the attraction that these leave out. The error in a change was 1.2 eV, against 2.1 for predicting none. HSE06's thermodynamic levels in two silicate glasses failed against redox potentials in melts: under 80% of pairs were in order, and changes were worse than predicting none. A melt compensates each charge and these cells don't, and the errors follow the defect's charge, by about 1 eV for each unit.", "definitions": "A level is the Fermi level at which two relaxed charges are equal in energy, whatever barrier lies between them. A vertical level keeps the atoms of its first charge, and has no attraction between electron and hole. Each method's edges are its own highest filled and lowest empty levels of the same cell with nothing added. They can be tail states, and they and the film's own traps can lie on the miscoordinated atoms that a fast quench leaves. U is the level at which a charge gains an electron less that at which it loses one. It is given only at sites where every carrier is on or beside the defect, so its mean needn't be the difference of the mean levels. A carrier counts as spread if under about half of it lies in a sphere of 15 atoms' volume. So small a cell can't hold a shallow, hydrogen-like state. A state with no unpaired electron is spin-restricted. Some vertical levels' final states were also tried with two unpaired electrons, of parallel or opposed spins, and the lowest that is on or beside the defect counts. Each method has its own state of each charge, which is the lowest that it found before any correction, except that one with a spread carrier has to be 0.7 eV lower to count, and one with a carrier trapped elsewhere 0.5 eV. Charges that weren't tried can be lower, as the film itself can trap further carriers. A bond is any contact within 0.45 Å of the covalent radii's sum that no third atom bridges at over 80°. But two cations, or two anions, that have two N or O neighbours in common count as bonded only if they share a filled orbital near the gap. Formation energies have the Fermi level at the method's own valence edge, and exchange atoms with black P and O₂ molecules. They leave out what the glass itself gained, where undoing the defect shows a gain. An atom's spin or share is that in its Voronoi cell. Where a state lists contacts between the film's cations, two that have an N or O neighbour in common appear only if they share a filled orbital near the gap. A real bond can be missing from that list.", "charges_tried": ["+1", "0", "−1"], "site": "1 of 6", "place_angstrom": [7.54, -0.59, 10.08], "bonds_of_the_O_that_was_there_in_r2scan": "W at 1.70 Å", "the_host_cells_atoms_by_number_of_bonds_in_r2scan": {"O": {"1": 15, "2": 64, "3": 2}, "W": {"4": 1, "5": 11, "6": 15}}, "structure_before_relaxing_made_from_the_r2scan_host": {"lattice_angstrom": [[7.698, -0.561, 0.898], [-0.561, 14.321, 0.004], [0.907, 0.011, 14.801]], "positions_angstrom": {"O1": [1.35, 9.5, 7.92], "O2": [3.73, 1.76, 2.95], "O3": [6.06, 6.35, 1.94], "O4": [3.58, 9.76, 12.14], "O5": [6.29, 10.19, 11.89], "O6": [10.1, 3.61, 9.81], "O7": [5.3, 1.0, 10.21], "O8": [7.81, 2.11, 10.06], "O9": [10.26, 9.09, 4.66], "O10": [-0.92, -0.09, 4.93], "O11": [8.85, 5.37, 15.01], "O12": [6.98, 7.35, 10.54], "O13": [1.47, 10.93, 5.85], "O14": [10.16, 1.88, 11.82], "O15": [6.04, 0.47, 13.98], "O16": [12.64, 7.96, 5.04], "O17": [3.41, 7.59, 2.33], "O18": [2.94, 11.73, 7.85], "O19": [9.33, 4.67, 7.25], "O20": [7.71, 2.51, 12.82], "O21": [6.68, 5.74, 7.9], "O22": [13.32, 10.51, 4.89], "O23": [8.38, 12.3, 5.19], "O24": [4.68, 11.65, 13.75], "O25": [2.79, 12.42, 12.19], "O26": [9.25, 10.91, 2.98], "O27": [14.45, 11.84, 2.8], "O28": [15.32, 9.04, 5.65], "O29": [7.5, 1.92, 3.49], "O30": [13.77, 7.51, 7.34], "O31": [2.96, 8.09, 13.92], "O32": [8.05, 4.69, 2.91], "O33": [3.86, 0.63, 12.33], "O34": [0.86, 11.74, 9.44], "O35": [11.8, 11.4, 2.44], "O36": [4.53, 11.26, 10.05], "O37": [1.59, 0.71, 1.72], "O38": [5.66, 7.35, 14.58], "O39": [6.41, 5.96, 4.95], "O40": [5.16, 14.16, 3.34], "O41": [6.26, 4.53, 14.89], "O42": [10.97, 11.66, 4.98], "O43": [2.15, 10.61, 14.28], "O44": [1.21, 7.3, 3.85], "O45": [2.71, 8.28, 6.01], "O46": [2.48, 6.06, 0.59], "O47": [1.61, 8.01, 11.43], "O48": [3.02, 2.79, 6.29], "O49": [3.92, 9.3, 8.51], "O50": [3.57, -0.01, 6.26], "O51": [0.04, 13.15, 12.0], "O52": [5.75, 1.41, 7.74], "O53": [0.39, 8.53, 13.76], "O54": [9.5, 4.7, 12.18], "O55": [-0.97, 11.02, 7.58], "O56": [8.79, 0.45, 14.3], "O57": [4.68, 4.62, 6.33], "O58": [1.46, 1.26, 4.37], "O59": [5.32, 12.97, 8.17], "O60": [3.41, 4.15, 13.48], "O61": [2.15, 3.82, 3.98], "O62": [4.08, 6.82, 7.68], "O63": [5.48, 3.75, 3.25], "O64": [5.77, 1.68, 1.38], "O65": [7.61, 4.64, 10.55], "O66": [0.95, 3.47, 14.45], "O67": [15.32, 14.36, 8.68], "O68": [1.82, 7.13, 9.02], "O69": [3.18, 13.22, 14.75], "O70": [7.22, 6.05, 12.89], "O71": [12.82, 10.08, 7.37], "O72": [0.56, 13.01, 6.88], "O73": [9.86, 2.79, 2.2], "O74": [5.25, 1.82, 5.08], "O75": [3.35, 1.48, 8.54], "O76": [2.06, 13.84, 10.21], "O77": [3.59, 6.15, 4.65], "O78": [10.97, 9.08, 1.63], "O79": [5.22, 13.01, 11.88], "O80": [1.01, 10.56, 11.9], "W81": [2.88, 4.51, 5.45], "W82": [3.47, 1.08, 10.26], "W83": [5.54, 6.21, 6.75], "W84": [8.1, 6.28, 11.2], "W85": [1.76, 9.12, 12.82], "W86": [7.0, 0.78, 9.23], "W87": [1.99, 2.05, 2.68], "W88": [13.01, 11.81, 3.7], "W89": [4.63, 11.38, 8.18], "W90": [3.36, 11.4, 15.31], "W91": [4.3, 1.49, 6.63], "W92": [13.62, 8.93, 6.13], "W93": [6.47, 5.24, 3.3], "W94": [7.61, 1.66, 14.37], "W95": [0.75, 11.34, 7.63], "W96": [2.8, 7.82, 4.11], "W97": [1.26, 12.29, 11.23], "W98": [5.77, 1.7, 3.2], "W99": [4.83, 11.04, 11.89], "W100": [2.71, 8.23, 7.85], "W101": [3.22, 7.78, 0.5], "W102": [7.18, 5.96, 14.72], "W103": [0.7, -0.03, 5.43], "W104": [4.22, 13.72, 13.23], "W105": [9.05, 3.36, 11.13], "W106": [2.44, 4.53, 14.81], "W107": [9.48, 10.79, 4.98], "P108": [7.54, -0.59, 10.08]}}, "gap_in_hse06_ev": 3.86, "gap_in_r2scan_ev": 2.8, "levels": [{"charges": "+1/0", "above_valence_edge_in_hse06_ev": 3.55, "below_conduction_edge_in_hse06_ev": 0.3, "above_valence_edge_in_r2scan_ev": 2.66, "notes_on_hse06": ["Here a carrier lies mainly on the film's atoms beyond the defect's first neighbours at charge +1 and 0, in a trap that the film has anyway or that the defect made."]}, {"charges": "0/−1", "above_valence_edge_in_hse06_ev": null, "below_conduction_edge_in_hse06_ev": null, "notes_on_hse06": ["Here there is no value, as our model of point charges can't reliably place the carriers of charge −1."]}], "states_in_hse06": [{"charge": "+1", "unpaired_electrons": 2, "carriers": "some trapped elsewhere in the film", "lowest_of_the_charges_tried_at_fermi_levels": "unknown, as one charge has no reliable energy", "formation_energy_in_r2scan_ev": 1.27, "correction_included_in_hse06_ev": 0.28, "bonds_of_the_added_P": "O at 1.61, O at 1.66, W at 2.55 Å", "new_bonds_between_anions": ["O59–P108 at 1.61 Å", "O72–P108 at 1.66 Å"], "atoms_with_most_spin": [{"atom": "W100", "spin": 0.54, "from_the_added_atom_angstrom": 6.6, "bonds": "O at 1.80, O at 1.81, O at 1.85, O at 1.89, O at 2.03 Å"}, {"atom": "W107", "spin": 0.37, "from_the_added_atom_angstrom": 5.5, "bonds": "O at 1.70, O at 1.88, O at 1.94, O at 1.95, O at 1.97, O at 2.23 Å"}, {"atom": "W96", "spin": 0.19, "from_the_added_atom_angstrom": 8.0, "bonds": "O at 1.67, O at 1.85, O at 1.89, O at 1.96, O at 1.98, O at 2.31 Å"}, {"atom": "W90", "spin": 0.12, "from_the_added_atom_angstrom": 7.1, "bonds": "O at 1.75, O at 1.83, O at 1.91, O at 1.94, O at 2.05, O at 2.08 Å"}], "other_minima": [{"uncorrected_energy_over_this_in_hse06_ev": 0.07, "unpaired_electrons": 0}, {"uncorrected_energy_over_this_in_hse06_ev": 0.77, "unpaired_electrons": 0, "carriers": "on or beside the defect"}], "unpaired_electrons_tried_in_either_method": [0, 2], "starts": {"HSE06": 5, "r²SCAN": 13}, "largest_force_ev_per_angstrom": 0.026, "relaxed_positions_of_atoms_that_moved_over_0.15_angstrom": {"O1": [1.37, 9.33, 7.95], "O2": [3.7, 1.92, 2.99], "O7": [5.42, 0.86, 10.05], "O9": [10.28, 9.17, 4.86], "O10": [-0.93, 0.01, 5.11], "O12": [6.99, 7.24, 10.44], "O13": [1.29, 11.06, 5.91], "O17": [3.22, 7.72, 2.28], "O18": [3.01, 11.74, 7.68], "O19": [9.47, 4.9, 7.24], "O21": [6.82, 5.55, 7.77], "O29": [7.39, 2.06, 3.57], "O33": [4.03, 0.62, 12.22], "O34": [1.07, 11.64, 9.42], "O36": [4.39, 11.16, 10.06], "O44": [1.14, 7.45, 4.0], "O45": [2.85, 8.12, 6.07], "O50": [3.19, 0.18, 6.24], "O51": [0.08, 13.18, 11.82], "O52": [5.74, 1.8, 7.63], "O55": [-0.92, 10.86, 7.68], "O59": [5.44, 12.67, 8.36], "O62": [4.32, 6.75, 7.84], "O67": [15.41, 14.63, 8.67], "O68": [1.87, 7.0, 9.09], "O72": [0.22, 13.25, 7.2], "O74": [5.11, 1.72, 5.09], "O77": [3.6, 6.16, 4.41], "W81": [2.9, 4.68, 5.35], "W86": [6.93, 1.23, 8.92], "W89": [4.49, 11.02, 8.18], "W91": [4.1, 1.59, 6.58], "W95": [0.81, 10.99, 7.66], "W100": [2.83, 7.92, 7.86], "P108": [7.31, -1.27, 9.22]}}, {"charge": "0", "unpaired_electrons": 1, "carriers": "some trapped elsewhere in the film", "lowest_of_the_charges_tried_at_fermi_levels": "unknown, as one charge has no reliable energy", "formation_energy_in_r2scan_ev": 3.93, "correction_included_in_hse06_ev": 0.11, "bonds_of_the_added_P": "O at 1.61, O at 1.66, W at 2.55 Å", "new_bonds_between_anions": ["O59–P108 at 1.61 Å", "O72–P108 at 1.66 Å"], "atoms_with_most_spin": [{"atom": "W100", "spin": 0.5, "from_the_added_atom_angstrom": 6.6, "bonds": "O at 1.79, O at 1.82, O at 1.86, O at 1.91, O at 2.00 Å"}, {"atom": "W83", "spin": 0.12, "from_the_added_atom_angstrom": 7.4, "bonds": "O at 1.67, O at 1.84, O at 1.88, O at 1.94, O at 2.00 Å"}], "trapped_pairs": [{"what": "a pair of electrons", "mainly_on": [{"atom": "W107", "share": 0.22, "from_the_added_atom_angstrom": 5.6, "bonds": "O at 1.71, O at 1.87, O at 1.93, O at 1.96, O at 1.99, O at 2.25 Å"}, {"atom": "W96", "share": 0.13, "from_the_added_atom_angstrom": 8.0, "bonds": "O at 1.68, O at 1.84, O at 1.90, O at 1.98, O at 1.99, O at 2.32 Å"}, {"atom": "W90", "share": 0.1, "from_the_added_atom_angstrom": 7.1, "bonds": "O at 1.76, O at 1.82, O at 1.92, O at 1.96, O at 2.05, O at 2.08 Å"}]}], "other_minima": [{"uncorrected_energy_over_this_in_hse06_ev": 0.11, "unpaired_electrons": 1}], "unpaired_electrons_tried_in_either_method": [1], "starts": {"HSE06": 2, "r²SCAN": 16}, "largest_force_ev_per_angstrom": 0.028, "relaxed_positions_of_atoms_that_moved_over_0.15_angstrom": {"O2": [3.7, 1.92, 2.99], "O7": [5.42, 0.88, 10.04], "O9": [10.26, 9.16, 4.84], "O10": [-0.95, -0.01, 5.11], "O13": [1.28, 11.05, 5.9], "O17": [3.17, 7.7, 2.28], "O18": [3.02, 11.75, 7.66], "O19": [9.42, 4.88, 7.2], "O21": [6.78, 5.56, 7.8], "O29": [7.39, 2.04, 3.56], "O33": [4.03, 0.64, 12.21], "O34": [1.08, 11.66, 9.42], "O36": [4.39, 11.18, 10.05], "O44": [1.11, 7.45, 4.01], "O45": [2.82, 8.13, 6.08], "O50": [3.22, 0.17, 6.25], "O51": [0.09, 13.18, 11.81], "O52": [5.75, 1.82, 7.63], "O55": [-0.93, 10.86, 7.67], "O59": [5.45, 12.68, 8.36], "O62": [4.29, 6.76, 7.85], "O67": [15.41, 14.63, 8.66], "O72": [0.23, 13.25, 7.21], "O74": [5.12, 1.74, 5.09], "O77": [3.6, 6.13, 4.42], "W81": [2.88, 4.68, 5.33], "W86": [6.94, 1.23, 8.91], "W89": [4.5, 11.03, 8.17], "W91": [4.11, 1.6, 6.58], "W95": [0.8, 11.03, 7.64], "W100": [2.81, 7.97, 7.86], "P108": [7.32, -1.26, 9.23]}}, {"charge": "−1", "unpaired_electrons": 2, "carriers": "some trapped elsewhere in the film", "lowest_of_the_charges_tried_at_fermi_levels": "unknown, as one charge has no reliable energy", "bonds_of_the_added_P": "O at 1.61, O at 1.65, W at 2.54 Å", "new_bonds_between_anions": ["O59–P108 at 1.62 Å", "O72–P108 at 1.65 Å"], "atoms_with_most_spin": [{"atom": "W98", "spin": 0.62, "from_the_added_atom_angstrom": 6.9, "bonds": "O at 1.75, O at 1.91, O at 1.91, O at 2.01, O at 2.08, O at 2.14 Å"}, {"atom": "W100", "spin": 0.54, "from_the_added_atom_angstrom": 6.6, "bonds": "O at 1.80, O at 1.83, O at 1.86, O at 1.91, O at 2.00 Å"}, {"atom": "W83", "spin": 0.1, "from_the_added_atom_angstrom": 7.3, "bonds": "O at 1.68, O at 1.84, O at 1.88, O at 1.92, O at 1.99 Å"}], "trapped_pairs": [{"what": "a pair of electrons", "mainly_on": [{"atom": "W107", "share": 0.23, "from_the_added_atom_angstrom": 5.6, "bonds": "O at 1.70, O at 1.87, O at 1.93, O at 1.96, O at 1.99, O at 2.25 Å"}, {"atom": "W96", "share": 0.13, "from_the_added_atom_angstrom": 8.0, "bonds": "O at 1.68, O at 1.84, O at 1.90, O at 1.97, O at 1.99, O at 2.33 Å"}]}], "other_minima": [{"uncorrected_energy_over_this_in_hse06_ev": 0.2, "unpaired_electrons": 0}], "unpaired_electrons_tried_in_either_method": [0, 2], "starts": {"HSE06": 2, "r²SCAN": 15}, "largest_force_ev_per_angstrom": 0.031, "relaxed_positions_of_atoms_that_moved_over_0.15_angstrom": {"O1": [1.37, 9.33, 7.94], "O2": [3.73, 1.97, 3.0], "O6": [9.95, 3.49, 9.89], "O7": [5.35, 0.8, 10.03], "O8": [7.73, 2.01, 10.23], "O9": [10.29, 9.16, 4.84], "O10": [-0.88, 0.0, 5.17], "O13": [1.28, 11.04, 5.9], "O15": [6.13, 0.38, 13.86], "O17": [3.21, 7.7, 2.28], "O18": [2.99, 11.75, 7.68], "O19": [9.52, 4.93, 7.25], "O20": [7.81, 2.42, 12.89], "O21": [6.85, 5.64, 7.8], "O23": [8.36, 12.41, 5.3], "O27": [14.54, 11.68, 2.79], "O29": [7.44, 2.09, 3.56], "O33": [3.99, 0.6, 12.2], "O34": [1.05, 11.6, 9.43], "O36": [4.38, 11.15, 10.04], "O40": [5.28, 14.06, 3.31], "O44": [1.15, 7.45, 4.0], "O45": [2.85, 8.13, 6.07], "O50": [3.06, 0.19, 6.21], "O51": [0.05, 13.14, 11.83], "O52": [5.71, 1.78, 7.65], "O55": [-0.94, 10.83, 7.65], "O56": [8.85, 0.4, 14.5], "O58": [1.37, 1.39, 4.37], "O59": [5.44, 12.65, 8.35], "O62": [4.31, 6.76, 7.85], "O64": [5.76, 1.5, 1.32], "O65": [7.55, 4.55, 10.68], "O67": [15.41, 14.63, 8.72], "O68": [1.83, 6.98, 9.08], "O72": [0.23, 13.23, 7.24], "O74": [5.1, 1.63, 5.12], "O77": [3.66, 6.15, 4.43], "W81": [2.95, 4.7, 5.36], "W86": [6.9, 1.19, 8.93], "W89": [4.48, 11.01, 8.15], "W91": [4.07, 1.55, 6.58], "W95": [0.78, 11.0, 7.63], "W100": [2.8, 7.93, 7.85], "W105": [9.0, 3.29, 11.28], "P108": [7.3, -1.3, 9.23]}}]}